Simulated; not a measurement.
{"formula": "NaBaB5O9", "space_group": "P2_1/c", "property": "electric field gradients and quadrupole couplings", "method": {"name": "r²SCAN", "program": "dft", "known_error": "In our tests on 74 crystals, 83 quadrupole couplings of various elements lay typically 10% from the measured ones, and within 25% four times in five, though small ones can be far off."}, "notes": ["The gradients are for atoms at rest. Vzz is the tensor's principal value of largest size. A coupling is the size of eQVzz/h, for the isotope's tabulated quadrupole moment Q (Stone, IAEA, INDC(NDS)-0833, 2021). A site's number counts its element's sites in the structure's order.", "The remaining notes are on the crystal's structure and ground state.", "The gap in r²SCAN is typically 20 to 30% too narrow, by our tests."], "caution": "Some of these results are doubtful; see the notes after them.", "structure": {"cell": {"a": 6.592, "b": 13.967, "c": 8.42, "beta": 105.07}, "sites": [["Na", "4e", 0.0417, 0.0812, 0.3578], ["Ba", "4e", 0.4151, 0.7154, 0.4431], ["B", "4e", 0.0354, 0.1507, 0.8467], ["B", "4e", 0.0707, 0.2486, 0.6072], ["B", "4e", 0.3092, 0.5554, 0.7543], ["B", "4e", 0.3169, 0.1128, 0.711], ["B", "4e", 0.3979, 0.5561, 0.1492], ["O", "4e", -0.0036, 0.1759, 0.0059], ["O", "4e", 0.0202, 0.7357, 0.7653], ["O", "4e", 0.1004, 0.5682, 0.722], ["O", "4e", 0.2265, 0.1885, 0.5856], ["O", "4e", 0.2518, 0.1258, 0.8597], ["O", "4e", 0.2594, 0.02, 0.6329], ["O", "4e", 0.3306, 0.6457, 0.1277], ["O", "4e", 0.3845, 0.036, 0.3001], ["O", "4e", 0.449, 0.6272, 0.7467]], "relaxed_in": "r²SCAN", "starting_structure": "a calculated one from the Materials Project"}, "values": {"sites": {"Na": {"Vzz_1e21_V_per_m2": 0.91, "asymmetry": 0.29, "isotope": "23Na", "quadrupole_coupling_size_MHz": 2.28, "highest_NQR_line_MHz": 1.16}, "Ba": {"Vzz_1e21_V_per_m2": 11.9, "asymmetry": 0.84, "isotope": "137Ba", "quadrupole_coupling_size_MHz": 67.9, "highest_NQR_line_MHz": 37.8}, "B1": {"Vzz_1e21_V_per_m2": -0.44, "asymmetry": 0.39, "Vzz_axis": "at 12° to its shortest bond (to O)", "isotope": "11B", "quadrupole_coupling_size_MHz": 0.434, "highest_NQR_line_MHz": 0.222}, "B2": {"Vzz_1e21_V_per_m2": 2.5, "asymmetry": 0.16, "Vzz_axis": "at 89° to its shortest bond (to O)", "isotope": "11B", "quadrupole_coupling_size_MHz": 2.45, "highest_NQR_line_MHz": 1.23}, "B3": {"Vzz_1e21_V_per_m2": 2.51, "asymmetry": 0.32, "Vzz_axis": "at 89° to its shortest bond (to O)", "isotope": "11B", "quadrupole_coupling_size_MHz": 2.46, "highest_NQR_line_MHz": 1.25}, "B4": {"Vzz_1e21_V_per_m2": -0.69, "asymmetry": 0.59, "Vzz_axis": "at 22° to its shortest bond (to O)", "isotope": "11B", "quadrupole_coupling_size_MHz": 0.673, "highest_NQR_line_MHz": 0.356}, "B5": {"Vzz_1e21_V_per_m2": 2.52, "asymmetry": 0.61, "Vzz_axis": "at 88° to its shortest bond (to O)", "isotope": "11B", "quadrupole_coupling_size_MHz": 2.47, "highest_NQR_line_MHz": 1.31}, "O1": {"Vzz_1e21_V_per_m2": 8.94, "asymmetry": 0.06, "isotope": "17O", "quadrupole_coupling_size_MHz": 5.53, "highest_NQR_line_MHz": 1.66}, "O2": {"Vzz_1e21_V_per_m2": 7.89, "asymmetry": 0.16, "isotope": "17O", "quadrupole_coupling_size_MHz": 4.88, "highest_NQR_line_MHz": 1.46}, "O3": {"Vzz_1e21_V_per_m2": 9.14, "asymmetry": 0.24, "isotope": "17O", "quadrupole_coupling_size_MHz": 5.66, "highest_NQR_line_MHz": 1.68}, "O4": {"Vzz_1e21_V_per_m2": 7.81, "asymmetry": 0.08, "isotope": "17O", "quadrupole_coupling_size_MHz": 4.83, "highest_NQR_line_MHz": 1.45}, "O5": {"Vzz_1e21_V_per_m2": 9.04, "asymmetry": 0.8, "isotope": "17O", "quadrupole_coupling_size_MHz": 5.6, "highest_NQR_line_MHz": 1.53}, "O6": {"Vzz_1e21_V_per_m2": 8.38, "asymmetry": 0.48, "isotope": "17O", "quadrupole_coupling_size_MHz": 5.19, "highest_NQR_line_MHz": 1.49}, "O7": {"Vzz_1e21_V_per_m2": -6.27, "asymmetry": 0.21, "isotope": "17O", "quadrupole_coupling_size_MHz": 3.88, "highest_NQR_line_MHz": 1.16}, "O8": {"Vzz_1e21_V_per_m2": 7.65, "asymmetry": 0.36, "isotope": "17O", "quadrupole_coupling_size_MHz": 4.74, "highest_NQR_line_MHz": 1.39}, "O9": {"Vzz_1e21_V_per_m2": 7.96, "asymmetry": 0.05, "isotope": "17O", "quadrupole_coupling_size_MHz": 4.93, "highest_NQR_line_MHz": 1.48}}}, "ground_state": {"method": "r²SCAN", "program": "dft", "energy_above_hull_meV_per_atom": 0, "magnetic_order": "none"}, "notes_on_the_results": {"notes": ["By Löwdin's projections, B2's p orbital along the axis of Vzz holds 0.54 electrons, and the two across it 0.62 each on average; B3's p orbital along the axis of Vzz holds 0.52 electrons, and the two across it 0.62 each on average; B5's p orbital along the axis of Vzz holds 0.55 electrons, and the two across it 0.63 each on average. These counts move charge from anions to cations, so they compare only between sites with like neighbours, and to about 0.03 electron. In our tests an imbalance of under 0.2 electron followed the gradient poorly.", "Where the asymmetry is near 1, Vzz's sign and axis say little."]}, "run_times": {"this_property": ["r²SCAN single point with electric field gradients (64 atoms, 60 k-points): 26 s on 16 vCPUs (AMD EPYC).", "r²SCAN single point (64 atoms, 60 k-points): 54 s on 16 vCPUs (AMD EPYC).", "Together these used 21 vCPU-minutes."]}}